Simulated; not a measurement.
{"material": "amorphous SiO₂/largely crystalline HfO₂ with an oxide layer of 50% Ba and 50% In", "family": "dipole layers between amorphous silica and largely crystalline hafnia", "design": {"dopant": "In", "codopant": "Ba", "share": 50}, "added_cations_1e14_per_cm2": {"Ba": 3.63, "In": 3.63}, "method": "Learned potentials made this structure. NEP89 quenched the two films, and PET-MAD relaxed them, and then, with every mass set to 25 u, melted the middle of the stack at 5000 K, held it at 3200 K for 4.5 ps, cooled it to 1400 K in 9 ps and then to 100 K, and relaxed it. r²SCAN at 500 eV (PAW, Γ point, dipole correction) then relaxed it for up to 12 steps, towards 0.12 eV/Å. Atoms tagged 0 stayed where the potentials put them, and those tagged 2 moved as one body. The undoped stacks' and crystalline oxides' values were calculated beforehand in the DFT code, with the same PAW files. A threshold shift is the vacuum step of a blank, which is the same stack with a layer of HfO₂, less this stack's.", "check_against_measurements": "This method missed its check: for six elements, differences between mean shifts were 0.32 V off, where 0.25 was allowed and predicting no change gives 0.44. That supports a large change's direction, and not its size. The other quantities are unchecked. No measured shift was compared for Ba. No measured shift was compared for In.", "limits": "There is no silicon channel, gate metal or fixed charge, and the layer was put at the interface by hand. The potentials have no explicit long-range electrostatics. PET-MAD's energies favour large dipoles more than r²SCAN's do, so it probably exaggerates differences between layers. The slab's free faces can set its gap. The melt's height is fixed by an assumed volume for each oxide, which the added thickness mostly repeats.", "note": "This is one small glass. Its step scatters from glass to glass by 0.6 to 1.2 V, depending on the layer, so only the mean of many is a prediction. A state's shares are as the DFT code divides it among the atoms, and another division would give other shares.", "zero_of_the_shifts": "The blank only adds HfO₂ to HfO₂, which should shift nothing, yet its vacuum step lies 0.26 ± 0.05 V from that of the stack with no layer, for an unknown cause. So the zero of these shifts is unsure by about that much, and those from the blank were mostly more negative than the measured ones.", "threshold_shift_of_all_cells_V": {"mean": -0.942, "standard_error": 0.076, "cells": 127, "mean_from_the_stack_with_no_layer": -0.672}, "r2SCAN": {"vacuum_step_hafnia_less_silica_eV": -0.996, "slab_gap_eV": 3.611, "highest_filled_state_shares": {"O": 0.95, "Si": 0.0, "Hf": 0.02, "In": 0.02, "Ba": 0.01}, "lowest_empty_state_shares": {"O": 0.54, "Si": 0.01, "Hf": 0.15, "In": 0.29, "Ba": 0.01}, "threshold_shift_V": -0.011, "largest_force_left_eV_per_angstrom": 0.119, "dopants": {"Ba": {"effective_coordination_number": 5.5, "oxygen_bond_angstrom": 2.685, "share_of_its_oxygens_on_Si": 0.5, "share_of_its_oxygens_on_Hf": 0.45}, "In": {"effective_coordination_number": 5.2, "oxygen_bond_angstrom": 2.154, "share_of_its_oxygens_on_Si": 0.42, "share_of_its_oxygens_on_Hf": 0.58}}, "Si_O_Si_bridges": 44, "oxygens_on_one_Si": 8, "O_O_bonds": 0}, "structure_from_the_learned_potentials": {"cell_angstrom": [10.5, 10.5, 29.0], "elements": "O Si O Si O O O O O O Si O Si O O O O Si O Si O O O Si O O Si O O O O Si Si Si O O Si O Si O O O O O O O Si Si Si O Si O Si Si O Si O O O O Si O Si Si O O O O O O Si O O Hf O O Hf Hf Hf Hf O Hf O O Hf O Hf Hf Hf Hf O Hf O O O Hf O O Hf Hf O O O O O O O O O O O Hf Hf O O O O O Hf O Hf Hf O Hf Hf O O O Hf O O O O O O O Hf O O O O O O O In O O O Ba Ba O In O O O Ba In In O Ba O O", "tags": "011100111010010010100100011001100000111000110001110100000111101111111011211212222112122221111221122112222122121211212221211211122221121111121211111111111111111111", "positions_angstrom": [[3.092, 1.121, 7.427], [9.649, 7.859, 11.716], [5.301, 5.794, 9.734], [6.915, 8.88, 10.957], [2.183, 6.984, 5.636], [3.866, 6.94, 7.676], [1.751, 2.307, 9.373], [10.352, 7.781, 10.222], [2.689, 1.081, 11.48], [9.058, 6.115, 8.345], [1.994, 10.145, 10.97], [5.565, 9.463, 7.268], [1.804, 0.98, 8.392], [0.152, 5.226, 10.209], [3.583, 2.873, 5.613], [0.832, 9.074, 6.274], [9.481, 1.586, 9.708], [8.568, 6.41, 6.834], [2.02, 10.188, 9.337], [7.041, 9.083, 7.83], [3.903, 4.361, 7.91], [10.373, 8.216, 13.139], [1.005, 6.893, 7.947], [4.42, 4.039, 6.396], [9.868, 6.897, 5.945], [5.969, 7.691, 11.456], [6.96, 1.303, 11.579], [9.535, 0.22, 5.266], [8.294, 2.97, 7.895], [0.455, 2.361, 11.712], [6.316, 10.292, 11.442], [8.001, 0.454, 5.799], [0.483, 0.132, 6.001], [3.167, 1.306, 5.822], [6.786, 10.088, 5.061], [8.024, 4.979, 6.212], [2.629, 5.449, 11.407], [8.932, 6.38, 11.771], [9.453, 4.861, 11.317], [7.524, 7.674, 7.076], [7.779, 2.079, 5.62], [0.487, 0.898, 7.448], [7.104, 8.845, 9.382], [9.438, 4.228, 12.81], [7.997, 10.326, 7.328], [5.934, 3.531, 6.602], [3.774, 6.914, 6.032], [8.282, 2.672, 9.468], [1.941, 2.436, 10.978], [2.678, 8.877, 11.573], [7.532, 3.424, 6.544], [4.1, 5.874, 12.041], [3.947, 5.738, 8.783], [5.308, 9.598, 5.672], [4.627, 8.132, 5.32], [0.841, 7.464, 6.423], [4.285, 0.281, 5.254], [6.938, 1.971, 10.089], [8.369, 8.856, 11.66], [0.358, 10.334, 11.311], [9.936, 1.155, 11.196], [4.343, 5.45, 5.568], [10.447, 6.509, 9.164], [5.57, 6.121, 11.332], [8.467, 3.995, 10.366], [1.61, 6.173, 12.369], [2.651, 3.781, 11.525], [2.711, 5.815, 9.825], [8.566, 1.13, 12.056], [1.712, 0.873, 5.189], [0.085, 9.204, 14.54], [6.532, 5.209, 12.226], [3.673, 3.055, 21.932], [3.989, 7.004, 16.128], [2.288, 8.193, 20.236], [8.874, 8.301, 23.887], [1.208, 8.228, 18.542], [10.171, 3.05, 23.515], [2.259, 8.302, 22.414], [4.923, 3.05, 23.517], [6.394, 10.05, 22.125], [0.703, 5.988, 16.308], [7.571, 1.371, 20.239], [8.923, 6.55, 21.929], [6.455, 1.358, 17.898], [8.874, 1.303, 23.887], [10.17, 6.55, 23.515], [10.172, 10.049, 23.516], [7.508, 1.3, 22.411], [6.26, 4.598, 17.352], [6.164, 0.817, 16.131], [1.456, 2.916, 19.716], [10.381, 4.059, 19.339], [8.923, 10.049, 21.93], [3.625, 8.303, 23.89], [3.19, 3.427, 16.667], [3.143, 2.324, 15.128], [3.624, 4.807, 23.891], [2.258, 4.804, 22.415], [3.672, 6.387, 19.74], [5.257, 8.264, 17.003], [0.815, 4.801, 23.937], [3.624, 1.304, 23.89], [8.874, 4.802, 23.888], [1.146, 6.552, 22.126], [2.652, 6.812, 17.901], [8.924, 3.051, 21.929], [6.067, 8.3, 23.935], [2.287, 2.431, 18.069], [6.396, 3.05, 22.126], [7.828, 4.876, 20.259], [4.922, 10.05, 23.516], [8.975, 10.334, 19.846], [7.634, 8.388, 20.276], [6.066, 1.3, 23.938], [6.936, 4.744, 15.515], [1.145, 3.051, 22.128], [1.145, 10.052, 22.127], [7.509, 4.8, 22.412], [7.643, 3.114, 18.006], [2.258, 1.302, 22.415], [6.304, 8.607, 18.659], [10.167, 1.469, 19.68], [7.508, 8.301, 22.412], [3.492, 10.028, 19.782], [2.349, 9.778, 18.109], [2.43, 1.169, 20.364], [3.673, 10.052, 21.931], [4.922, 6.55, 23.515], [6.394, 6.55, 22.124], [3.674, 6.553, 21.931], [10.133, 8.74, 19.569], [9.568, 5.58, 15.362], [0.816, 8.301, 23.939], [1.658, 9.542, 14.421], [5.101, 2.943, 17.54], [8.72, 3.125, 19.773], [2.464, 4.754, 20.224], [5.123, 5.638, 18.71], [0.816, 1.3, 23.939], [1.38, 4.188, 16.23], [6.066, 4.799, 23.937], [5.136, 0.082, 18.796], [10.374, 8.253, 15.924], [8.882, 6.653, 19.698], [4.251, 8.075, 14.488], [2.147, 6.8, 15.257], [10.38, 6.635, 18.074], [3.629, 10.429, 15.879], [4.876, 3.684, 13.647], [6.244, 1.912, 12.828], [7.976, 5.554, 13.8], [4.738, 8.23, 19.837], [7.616, 7.507, 14.47], [9.637, 10.486, 14.597], [7.092, 9.964, 14.229], [2.489, 7.852, 13.344], [8.504, 7.246, 16.254], [7.729, 10.126, 18.211], [0.02, 2.599, 14.527], [7.493, 6.878, 17.986], [4.412, 5.06, 16.121]]}, "structure_after_r2SCAN": {"cell_angstrom": [10.5, 10.5, 29.0], "elements": "O Si O Si O O O O O O Si O Si O O O O Si O Si O O O Si O O Si O O O O Si Si Si O O Si O Si O O O O O O O Si Si Si O Si O Si Si O Si O O O O Si O Si Si O O O O O O Si O O Hf O O Hf Hf Hf Hf O Hf O O Hf O Hf Hf Hf Hf O Hf O O O Hf O O Hf Hf O O O O O O O O O O O Hf Hf O O O O O Hf O Hf Hf O Hf Hf O O O Hf O O O O O O O Hf O O O O O O O In O O O Ba Ba O In O O O Ba In In O Ba O O", "tags": "011100111010010010100100011001100000111000110001110100000111101111111011211212222112122221111221122112222122121211212221211211122221121111121211111111111111111111", "positions_angstrom": [[3.092, 1.121, 7.427], [9.542, 7.77, 11.685], [5.277, 5.802, 9.733], [6.849, 8.85, 10.949], [2.183, 6.984, 5.636], [3.866, 6.94, 7.676], [1.734, 2.297, 9.366], [10.33, 7.727, 10.237], [2.644, 1.036, 11.468], [9.058, 6.115, 8.345], [1.956, 10.105, 10.94], [5.565, 9.463, 7.268], [1.804, 0.98, 8.392], [0.096, 5.156, 10.164], [3.583, 2.873, 5.613], [0.832, 9.074, 6.274], [9.456, 1.532, 9.667], [8.568, 6.41, 6.834], [2.008, 10.172, 9.312], [7.041, 9.083, 7.83], [3.903, 4.361, 7.91], [10.223, 8.065, 13.143], [1.005, 6.893, 7.947], [4.42, 4.039, 6.396], [9.868, 6.897, 5.945], [5.901, 7.674, 11.471], [6.942, 1.257, 11.564], [9.535, 0.22, 5.266], [8.294, 2.97, 7.895], [0.407, 2.31, 11.677], [6.256, 10.261, 11.444], [8.001, 0.454, 5.799], [0.483, 0.132, 6.001], [3.167, 1.306, 5.822], [6.786, 10.088, 5.061], [8.024, 4.979, 6.212], [2.556, 5.394, 11.345], [8.798, 6.314, 11.673], [9.38, 4.811, 11.268], [7.524, 7.674, 7.076], [7.779, 2.079, 5.62], [0.487, 0.898, 7.448], [7.06, 8.825, 9.377], [9.341, 4.176, 12.753], [7.997, 10.326, 7.328], [5.934, 3.531, 6.602], [3.774, 6.914, 6.032], [8.25, 2.612, 9.448], [1.897, 2.393, 10.972], [2.63, 8.832, 11.538], [7.532, 3.424, 6.544], [3.994, 5.862, 12.002], [3.947, 5.738, 8.783], [5.308, 9.598, 5.672], [4.627, 8.132, 5.32], [0.841, 7.464, 6.423], [4.285, 0.281, 5.254], [6.913, 1.888, 10.055], [8.306, 8.81, 11.633], [0.324, 10.281, 11.28], [9.904, 1.097, 11.15], [4.343, 5.45, 5.568], [10.444, 6.475, 9.158], [5.476, 6.112, 11.338], [8.394, 3.939, 10.334], [1.457, 6.08, 12.237], [2.617, 3.735, 11.492], [2.67, 5.766, 9.772], [8.547, 1.066, 12.018], [1.712, 0.873, 5.189], [-0.131, 9.08, 14.532], [6.403, 5.144, 12.199], [3.086, 2.891, 21.678], [3.595, 6.806, 15.978], [1.704, 8.059, 19.943], [8.286, 8.138, 23.632], [0.632, 8.193, 18.171], [9.583, 2.887, 23.261], [1.672, 8.139, 22.16], [4.335, 2.887, 23.262], [5.807, 9.887, 21.87], [0.444, 5.804, 16.22], [7.018, 1.229, 19.964], [8.335, 6.386, 21.675], [5.989, 1.27, 17.776], [8.286, 1.14, 23.632], [9.583, 6.386, 23.26], [9.584, 9.886, 23.261], [6.92, 1.137, 22.157], [5.902, 4.561, 17.247], [5.775, 0.808, 15.968], [0.983, 2.757, 19.449], [9.894, 3.899, 19.067], [8.335, 9.886, 21.675], [3.037, 8.14, 23.636], [2.892, 3.246, 16.521], [2.858, 2.198, 14.956], [3.037, 4.644, 23.636], [1.671, 4.64, 22.161], [3.056, 6.295, 19.504], [4.765, 8.171, 16.826], [0.227, 4.637, 23.683], [3.037, 1.14, 23.635], [8.287, 4.639, 23.633], [0.558, 6.389, 21.872], [2.046, 6.679, 17.637], [8.337, 2.887, 21.674], [5.48, 8.136, 23.68], [1.858, 2.237, 17.837], [5.808, 2.887, 21.872], [7.252, 4.697, 19.986], [4.334, 9.886, 23.262], [8.448, 10.195, 19.606], [7.122, 8.198, 20.042], [5.479, 1.137, 23.683], [6.64, 4.705, 15.445], [0.558, 2.887, 21.873], [0.558, 9.889, 21.872], [6.921, 4.637, 22.157], [7.23, 2.981, 17.779], [1.67, 1.138, 22.161], [5.764, 8.465, 18.48], [9.639, 1.308, 19.42], [6.92, 8.138, 22.157], [2.951, 9.879, 19.533], [1.878, 9.672, 17.831], [1.855, 0.996, 20.122], [3.086, 9.888, 21.677], [4.334, 6.386, 23.261], [5.807, 6.387, 21.87], [3.086, 6.39, 21.676], [9.621, 8.659, 19.282], [9.308, 5.453, 15.261], [0.229, 8.137, 23.684], [1.421, 9.457, 14.346], [4.691, 2.874, 17.533], [8.248, 2.971, 19.534], [1.923, 4.606, 19.961], [4.512, 5.617, 18.43], [0.229, 1.136, 23.685], [1.084, 4.022, 16.1], [5.479, 4.636, 23.683], [4.62, -0.053, 18.585], [10.206, 8.182, 15.974], [8.35, 6.466, 19.494], [3.971, 7.856, 14.368], [1.8, 6.591, 15.035], [9.791, 6.487, 17.884], [3.364, 10.287, 15.726], [4.712, 3.568, 13.57], [6.263, 1.906, 12.812], [7.808, 5.464, 13.741], [4.184, 8.112, 19.644], [7.488, 7.435, 14.435], [9.382, 10.323, 14.588], [6.843, 9.848, 14.22], [2.223, 7.757, 13.233], [8.26, 7.067, 16.255], [7.212, 9.939, 17.986], [-0.18, 2.411, 14.427], [6.937, 6.635, 17.793], [4.09, 4.882, 15.928]]}, "run_times": ["melt and quench of 2 cells with the learned potential PET-MAD, 64 runs (162 atoms): 2,210 to 11,181 s each on 4 vCPUs (AMD EPYC, Intel Xeon).", "r²SCAN relaxation, 127 runs (162 atoms): 112 to 1,257 s each on 16 vCPUs (AMD EPYC, Intel Xeon).", "HSE06 single point, 4 runs (162 atoms): 539 to 985 s each on 16 vCPUs (AMD EPYC, Intel Xeon)."]}